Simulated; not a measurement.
{"formula": "ScHfCo2", "space_group": "Fm-3m", "property": "magnetic ground state among collinear orders", "method": {"name": "r²SCAN", "program": "dft", "known_error": "On metals of V to Ni other than oxides and halides in our tests, it told rightly whether a magnet has a net moment or is an antiferromagnet in 82 of 96, made strong magnets' net moments 14% too large on average, and gave moments to 13 of 22 that have no magnetic order. Its competing phases and elements may have used any of our builds. Put on one zero, their energies agreed within 0.13 meV per atom in nine of ten, but about one magnetic run in fifty ended in another state."}, "notes": ["The moments are spins alone, and a site's is that within a sphere whose radius is about 0.4 of its atom's shortest bond.", "The values with spin–orbit coupling rest on a further run, with no atom moved and the spins started along c. All the others leave it out.", "The polarisation is averaged over about 0.1 eV.", "Moments that are too large can reverse the polarisation's sign, as they do in iron.", "r²SCAN puts the magnetic metals Cr, Fe and Co too low in energy beside many of their compounds, so one that has been made can seem unstable, most of all where that element is among its competing phases.", "In our tests r²SCAN made most magnetic metals' net moments too large, a few by over half. A weak moment can be several times too large, and even a large one may not be real."], "caution": "Some of these results are doubtful; see the notes after them.", "structure": {"cell": {"a": 6.296}, "sites": [["Sc", "4a", 0, 0, 0], ["Hf", "4b", 0.5, 0.5, 0.5], ["Co", "8c", 0.25, 0.25, 0.25]], "relaxed_in": "r²SCAN", "starting_structure": "a calculated one from the Materials Project"}, "values": {"magnetic_order": "ferromagnetic", "kind_of_order_is_decided_in_this_method": true, "net_moment_μB_per_formula_unit": 1.14, "magnetisation_T": 0.21, "site_moments_μB": {"Sc": -0.27, "Hf": -0.28, "Co": 1.23}, "spin_polarisation_at_fermi_level_percent": 62, "with_spin_orbit": {"sizes_of_spin_moments_μB": {"Sc": 0.27, "Hf": 0.27, "Co": 1.23}, "net_spin_moment_μB_per_formula_unit": 1.15}, "without_it_on_the_same_k_points": {"sizes_of_spin_moments_μB": {"Sc": 0.27, "Hf": 0.28, "Co": 1.23}, "net_spin_moment_μB_per_formula_unit": 1.14}, "list_of_orders": [{"order": "parallel spins", "energy_meV_per_magnetic_atom": 0}, {"order": "spins opposed in 1/6 of the Co–Co pairs at 3.15 Å", "energy_meV_per_magnetic_atom": 66}, {"order": "spins opposed in 1/3 of the Co–Co pairs at 3.15 Å", "energy_meV_per_magnetic_atom": 77}, {"order": "spins opposed in 2/3 of the Co–Co pairs at 3.15 Å", "energy_meV_per_magnetic_atom": 151}, {"order": "spins opposed in all of the Co–Co pairs at 3.15 Å (1.0 μB on Co)", "energy_meV_per_magnetic_atom": 228}]}, "ground_state": {"method": "r²SCAN", "program": "dft", "energy_above_hull_meV_per_atom": 7}, "notes_on_the_results": {"notes": ["By their coarse meshes of k-points, the list's energies can be several meV off.", "The crystal lies 7 meV per atom above another structure of this formula, one from Alexandria in space group P4/mmm.", "The opposed moments on Sc and Hf are too small to count in the order's name, and over 0.5 μB they would make it ferrimagnetic.", "This is the lowest state found from eight collinear starts. The list's distances and energies, per Co, are from rougher runs with fewer k-points, on the structure relaxed from parallel spins. With the two compared states relaxed and with the full k-points, the best other state of short period (spins opposed in 1/3 of the pairs at 3.15 Å) lies 73 meV per Co higher. An order that turns over less often, as with two layers up and two down, or unevenly, as with one spin in four, lies closer to parallel spins, at +66 meV per Co in the rougher runs, but isn't counted as the best other state. The list leaves out further states, from +180 up."]}}